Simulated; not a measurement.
{"formula": "Sr2PtO3", "space_group": "Immm", "property": "effective masses", "method": {"name": "r²SCAN without spin–orbit coupling or phonons, as the bare bands' conductivity masses, averaged over each edge's carriers at 300 K", "program": "The DFT code and BoltzTraP2 26.3.1"}, "notes": ["A carrier's mass is the harmonic mean over directions.", "The distance to the next band is the least at one k-point, among the states within 0.1 eV of the edge.", "Spin–orbit coupling on its heavy atoms can change the masses markedly.", "Values are capped at 50 mₑ. A heavier mass is only rough, and the interpolation's noise can make it far too light.", "Coordinates of k are in the reciprocal axes of the conventional cell."], "caution": "Some of these results are doubtful; see the notes after them.", "values": {"electron_mass_mₑ": 0.42, "electron_masses_by_direction_mₑ": {"along b": 0.14, "along a": 8.4, "along c": "over 50"}, "electron_density_of_states_mass_mₑ": 3.4, "effective_density_of_conduction_states_at_300_K_per_cm3": 1.6e+20, "conduction_bottom_at": "Γ", "distance_to_the_next_conduction_band_eV": 2.24, "hole_mass_mₑ": 1.6, "hole_masses_by_direction_mₑ": {"along b": 0.6, "along a": 4.2, "along c": "over 50"}, "hole_density_of_states_mass_mₑ": 5.1, "effective_density_of_valence_states_at_300_K_per_cm3": 2.9e+20, "valence_top_at": "zone-boundary point k = (0.5, 0.5, 0)", "distance_to_the_next_valence_band_eV": 0.08}, "structure": {"cell": {"a": 3.579, "b": 4.001, "c": 12.78}, "sites": [["Sr", "4i", 0, 0, 0.3532], ["Pt", "2a", 0, 0, 0], ["O", "2d", 0.5, 0, 0.5], ["O", "4i", 0, 0, 0.1611]], "relaxed_in": "r²SCAN", "starting_structure": "a calculated one from the Alexandria database"}, "ground_state": {"method": "r²SCAN", "program": "dft", "energy_above_hull_meV_per_atom": 22, "magnetic_order": "none"}, "notes_on_the_results": {"notes": ["Electrons, whose edge lies at Γ: 0.14 mₑ along b, 8.37 along a and 160 along c, with a harmonic mean of 0.42. Their density-of-states mass, with all bands and valleys, is 3.39 mₑ. At the edge's own wavevector, the next band lies 2.31 eV higher. Among the states within 0.1 eV of the edge, that vertical distance falls to about 2.24 eV.", "Holes, whose edge lies at the zone-boundary point k = (0.5, 0.5, 0): 0.60 mₑ along b, 4.19 along a and 52 along c, with a harmonic mean of 1.57. Their density-of-states mass, with all bands and valleys, is 5.11 mₑ. At the edge's own wavevector, the next band lies 0.23 eV lower. Among the states within 0.1 eV of the edge, that vertical distance falls to about 0.08 eV.", "HSE06 puts the conduction bottom at zone-boundary point k = (0, 0, 1), so the electrons' masses may differ from these.", "HSE06 puts the valence top at zone-boundary point k = (0, 0.5, 0.5), so the holes' masses may differ from these.", "The gap of these bands, 0.72 eV, is well under HSE06's with spin–orbit coupling, 1.99, so a light band's mass is probably too light.", "The remaining notes are on the crystal's structure and ground state.", "In our tests on compounds of Rh, Ir, Pd, Pt or Au with oxygen or a halogen, so narrow a gap in r²SCAN was typically 45 to 65% narrower than HSE06's, which may itself be too wide."], "on_the_method": {"known_error": "These bands' gap is far from HSE06's, which our tests don't cover, and a light band's mass can then be off by a factor of two or more."}}, "run_times": {"this_property": ["r²SCAN single point with band energies, 5 runs (6 atoms, 243 k-points): from 8 s (bands at 110 k-points) to 12 s (bands at 320 k-points) on 4 vCPUs (AMD EPYC), summing to 50 s.", "BoltzTraP2, band interpolation and Boltzmann transport (6 atoms, 3 bands, 610 irreducible k-points): 7 s on 4 vCPUs (AMD EPYC).", "Together these used 3.8 vCPU-minutes."]}}